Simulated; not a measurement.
{"formula": "ZnBeGe2N4", "space_group": "I-4", "property": "self-trapping of a carrier as a small polaron", "of": {"carrier": "electron"}, "method": {"name": "r²SCAN supercell at one k-point, searched from several distortions in PBEsol, with the carrier's self-interaction avoided by taking its energy from an orbital of the distorted, neutral cell and its forces from a run with a twentieth of it, and corrected for the cell's size", "program": "VASP 6.6.1, with our DFT code for the permittivities, and pydefect 0.10.1 for the correction", "known_error": "In 34 cases in oxides and halides, of which only three were free holes, it agreed with measurement on whether a carrier traps itself."}, "notes": ["A starting distortion around a single atom was calculated for Ge, and for no other element.", "Only a few of the crystal's bonds and sites were distorted, so a trap elsewhere isn't ruled out.", "The remaining notes are on the crystal's structure and ground state.", "The gap in r²SCAN is typically 20 to 30% too narrow, by our tests."], "structure": {"cell": {"a": 4.352, "c": 8.648}, "sites": [["Zn", "2a", 0, 0, 0], ["Be", "2c", 0, 0.5, 0.25], ["Ge", "2b", 0, 0, 0.5], ["Ge", "2d", 0, 0.5, 0.75], ["N", "8g", 0.2286, 0.2429, 0.3658]], "relaxed_in": "r²SCAN", "starting_structure": "a calculated one from the Open Quantum Materials Database"}, "values": {"trapping_energy_eV": 0.0}, "ground_state": {"method": "r²SCAN", "program": "our DFT code", "energy_above_hull_meV_per_atom": 38, "magnetic_order": "none"}, "notes_on_the_results": {"notes": ["The supercell has 80 atoms, and its images lie 9.7 Å apart. In that cell, at one mean-value k-point, away from Γ, VASP relaxed three starting distortions with PBEsol, in which none bound the electron, and then the likeliest that hadn't stayed localised with r²SCAN. In r²SCAN, at that k-point, the undistorted cell's lowest empty orbital is 68% on N, 23% on Ge and 6% on Zn, counting only what lies within spheres about the atoms, which would miss much of it if it is s-like.", "No self-trapped electron was found. Held on and around one Ge (one with 4 N neighbours), it costs 0.9 eV more than a free one in PBEsol. From the likeliest other starting structure it spread too far to count as localised in both functionals, even when the forces that it exerts on the atoms were artificially increased. So the trapping energy is given as 0. A large polaron, wider than the cell, isn't ruled out."]}, "run_times": {"this_property": ["Our DFT code, r²SCAN single point (8 atoms, 128 k-points): 4 s on 4 vCPUs (AMD EPYC 9R45).", "Our DFT code, r²SCAN DFPT Γ-point phonons, permittivity and Born charges with their ground state (8 atoms, 6×6×6 k-mesh, further k-points of its own for the field's response): 18 s on 16 vCPUs (AMD EPYC).", "pydefect, finite-size charge corrections, 2 runs: 2 to 4 s each on 4 vCPUs (AMD EPYC)."]}}